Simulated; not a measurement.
{"formula": "Sr3In(BO3)3", "space_group": "R-3", "property": "effective masses", "method": {"name": "r²SCAN without spin–orbit coupling or phonons, as the bare bands' conductivity masses, averaged over each edge's carriers at 300 K", "program": "The DFT code and BoltzTraP2 26.3.1", "known_error": "We have no test on bands as narrow as its holes', whose masses depend strongly on the functional, and whose real carriers often hop as small polarons, while in our tests the electrons' masses of 12 semiconductors were 8% off HSE06's."}, "notes": ["A carrier's mass is the harmonic mean over directions.", "The distance to the next band is the least at one k-point, among the states within 0.1 eV of the edge.", "Coordinates of k are in the reciprocal axes of the conventional cell.", "The remaining notes are on the crystal's structure and ground state.", "The gap in r²SCAN is typically 20 to 30% too narrow, by our tests."], "structure": {"cell": {"a": 12.188, "c": 9.195}, "sites": [["Sr", "18f", 0.0398, 0.4696, 0.3071], ["In", "3a", 0, 0, 0], ["In", "3b", 0, 0, 0.5], ["B", "18f", 0.0566, 0.1944, 0.2348], ["O", "18f", 0.0055, 0.2634, 0.1825], ["O", "18f", 0.0327, 0.8768, 0.1457], ["O", "18f", 0.0518, 0.1711, 0.383]], "relaxed_in": "r²SCAN", "starting_structure": "a calculated one from the Materials Cloud three-dimensional crystals database, as copied in the data set Massive Atomic Diversity"}, "values": {"electron_mass_mₑ": 0.62, "electron_masses_by_direction_mₑ": {"in the ab plane": 0.66, "along c": 0.55}, "electron_density_of_states_mass_mₑ": 0.6, "effective_density_of_conduction_states_at_300_K_per_cm3": 1.2e+19, "conduction_bottom_at": "Γ", "distance_to_the_next_conduction_band_eV": 1.68, "hole_mass_mₑ": 14, "hole_masses_by_direction_mₑ": {"in the ab plane": 13, "along c": 16}, "hole_density_of_states_mass_mₑ": 23, "effective_density_of_valence_states_at_300_K_per_cm3": 2.8e+21, "valence_top_at": "near k = (0.41, 0.41, 0.39)", "distance_to_the_next_valence_band_eV": 0.0}, "ground_state": {"method": "r²SCAN", "program": "dft", "energy_above_hull_meV_per_atom": 0, "magnetic_order": "none"}, "run_times": {"this_property": ["r²SCAN single point with band energies, 5 runs (32 atoms, 3×3×3 k-mesh): from 12 s (bands at 30 k-points) to 46 s (bands at 320 k-points) on 16 vCPUs, summing to 2.4 min.", "r²SCAN single point with band energies (32 atoms, 3×3×3 k-mesh, bands at 1 k-point): 12 s on 4 vCPUs (AMD EPYC).", "BoltzTraP2, band interpolation and Boltzmann transport (32 atoms, 7 bands, 338 irreducible k-points): 7 s on 4 vCPUs (AMD EPYC).", "Together these used 39 vCPU-minutes."]}}